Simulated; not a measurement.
{"formula": "BaSrAu2Bi2", "space_group": "P-3m1", "property": "optical response and colour of a metal", "method": {"name": "r²SCAN+rVV10", "program": "dft", "known_error": "In our tests on 21 metals, its reflectance near 633 nm missed the measured one by 4 percentage points in the median, but by 19 to 28 in copper, TiN and AuAl₂, and in an earlier test by 38 in VN."}, "notes": ["The spectrum is that of independent particles, without local fields or spin–orbit coupling. The free electrons' damping isn't calculated, but taken as 0.1 eV. The transitions between bands are smeared by 0.1 eV, and their lifetimes, which would smooth peaks and dips, are left out.", "A reflectance is a flat surface's at normal incidence, and the colour is that of its mirror reflection in daylight. They and ε are means over polarisations. The film is free-standing and has that mean ε, and the sunlight is AM1.5G. The sphere is far smaller than the wavelength, and a value for a range is a mean over photon energy.", "r²SCAN+rVV10 puts the filled d bands of Au too high, so any transitions from them begin too low, in a true metal by some tenths of an eV."], "caution": "Some of these results are doubtful; see the notes after them.", "structure": {"cell": {"a": 4.866, "c": 8.967}, "sites": [["Ba", "1a", 0, 0, 0], ["Sr", "1b", 0, 0, 0.5], ["Au", "2d", "1/3", "2/3", 0.2744], ["Bi", "2d", "1/3", "2/3", 0.7457]], "relaxed_in": "r²SCAN+rVV10", "starting_structure": "a calculated one from the Open Quantum Materials Database"}, "values": {"unscreened_plasma_energy_of_free_electrons_eV": null, "polarisation_of_plasmon_and_onset": "none, as they are those of the mean ε", "lowest_plasmon_eV": null, "interband_onset_eV": null, "reflectance_percent": {"450 nm": 50, "550 nm": 56, "633 nm": 50, "650 nm": 50}, "permittivity_at_633_nm": {"ε1": 17, "ε2": 23}, "interband_ε2": {"0.5 eV": 8.6, "0.75 eV": 10, "1 eV": 9.7, "1.25 eV": 8.2, "1.5 eV": 14, "2 eV": 24, "3 eV": 10, "5 eV": 6.4}, "colour_CIELAB": {"L*": 79, "a*": -6, "b*": 4, "C*": 7}, "sunlight_absorbed_by_an_opaque_piece_percent": 53, "daylight_through_a_10_nm_film_percent": 17, "width_of_hyperbolic_range_eV": 0.0, "absorption_of_a_small_sphere_in_water_um2_per_um3": {"400 to 700 nm": 15, "700 to 1350 nm": 2.5}, "mean_interband_ε2_from_800_to_2500_nm": 10}, "ground_state": {"method": "r²SCAN+rVV10", "program": "dft", "energy_above_hull_meV_per_atom": 0, "magnetic_order": "none"}, "notes_on_the_results": {"notes": ["In this method it is a semimetal, whose few free carriers depend on how the Fermi level is smeared. Their plasma energy comes out about 1.3 eV (1.6 across c and 0.6 along c), which is too rough to count as a value, and the plasmon gets none either.", "Up to 8 eV, the mean ε₂ of the transitions between bands has local peaks of 11 at 0.8 eV and 27 at 2.2 eV. It is already over 1 at 0.3 eV, the lowest energy that is looked at, so no onset is given.", "At 633 nm, depending on the polarisation, it reflects 54% across c and 44% along c, a contrast of 9 points by the unrounded values.", "The absorption of a small sphere of it in water has no strong, clear peak between 0.5 and 5 eV, but rises to 71 μm² per μm³ by 5 eV. The sphere's plasmon needs ε₁ near −3.5 and a small ε₂.", "From 2.32 eV to 6.62 eV, ε₁ is negative for one polarisation and positive for another, and that is the widest of several such stretches. But to count as hyperbolic it has to be larger in size than ε₂ in both, and no such range is 0.05 eV wide. Within that stretch it comes nearest at 4.44 eV, where ε is −3.4 + 6.8i across c and 3.6 + 4.5i along c.", "The remaining notes are on the crystal's structure and ground state.", "The crystal's relaxation began in space group P3m1 with 6 atoms in the primitive cell, and ended within 0.03 Å of the higher symmetry of space group P-3m1."]}, "run_times": {"this_property": ["r²SCAN+rVV10 single point with independent-particle optics (6 atoms, 375 k-points, 60 empty bands): 22 min on 4 vCPUs (AMD EPYC)."]}}